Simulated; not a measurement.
{"formula": "GaAlP2", "space_group": "P-4m2", "property": "self-trapping of a carrier as a small polaron", "of": {"carrier": "hole"}, "method": {"name": "r²SCAN supercell at one k-point, searched from several distortions in PBEsol, with the carrier's self-interaction avoided by taking its energy from an orbital of the distorted, neutral cell and its forces from a run with a twentieth of it", "program": "VASP 6.6.1, with our DFT code for the permittivities", "known_error": "In 34 cases in oxides and halides, of which only three were free holes, it agreed with measurement on whether a carrier traps itself."}, "notes": ["A starting distortion around a single atom was calculated for P and Ga, and for no other element.", "The remaining notes are on the crystal's structure and ground state.", "The gap in r²SCAN is typically 20 to 30% too narrow, by our tests."], "caution": "Some of these results are doubtful; see the notes after them.", "structure": {"cell": {"a": 3.867, "c": 5.464}, "sites": [["Ga", "1a", 0, 0, 0], ["Al", "1c", 0.5, 0.5, 0.5], ["P", "2g", 0, 0.5, 0.2501]], "relaxed_in": "r²SCAN", "starting_structure": "a calculated one from the Materials Project"}, "values": {"trapping_energy_eV": 0.0}, "ground_state": {"method": "r²SCAN", "program": "our DFT code", "energy_above_hull_meV_per_atom": 4, "magnetic_order": "none"}, "notes_on_the_results": {"notes": ["The supercell has 48 atoms, and its images lie 10.2 Å apart. In that cell, at one mean-value k-point, away from Γ, VASP relaxed two starting distortions with PBEsol, in which none bound the hole, and then the likeliest of them with r²SCAN. In r²SCAN, at that k-point, the undistorted cell's highest filled orbital is 79% on P and 17% on Ga, counting only what lies within spheres about the atoms.", "No self-trapped hole was found. From the likeliest starting structure it spread too far to count as localised in both functionals, even when the forces that it exerts on the atoms were artificially increased. So the trapping energy is given as 0. A large polaron, wider than the cell, isn't ruled out.", "Another form of this crystal is 1 meV per atom lower, so this one may be unstable to a distortion that this supercell can't hold."]}, "run_times": {"this_property": ["Our DFT code, r²SCAN single point (4 atoms, 108 k-points): 3 s on 4 vCPUs (AMD EPYC 9R45).", "Our DFT code, r²SCAN DFPT Γ-point phonons, permittivity and Born charges with their ground state (4 atoms, 245 k-points, 700-point k-mesh for the density and further k-points of its own for the field's response): 22 s on 4 vCPUs (Intel Xeon 6975P-C)."]}}